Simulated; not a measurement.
{"formula": "Mg3Si4O10(OH)2", "space_group": "P-1", "property": "effective masses", "method": {"name": "r²SCAN+rVV10 without spin–orbit coupling or phonons, as the bare bands' conductivity masses, averaged over each edge's carriers at 300 K", "program": "The DFT code and BoltzTraP2 26.3.1", "known_error": "We have no test on bands as narrow as its holes', whose masses depend strongly on the functional, and whose real carriers often hop as small polarons, while in our tests the electrons' masses of 12 semiconductors were 8% off HSE06's."}, "notes": ["A carrier's mass is the harmonic mean over directions.", "The distance to the next band is the least at one k-point, among the states within 0.1 eV of the edge.", "Values are capped at 50 mₑ. A heavier mass is only rough, and the interpolation's noise can make it far too light.", "The remaining notes are on the crystal's structure and ground state.", "The gap in r²SCAN+rVV10 is typically 20 to 30% too narrow, by our tests."], "structure": {"cell": {"a": 5.274, "b": 5.273, "c": 9.343, "alpha": 84.03, "beta": 79.78, "gamma": 60.15}, "sites": [["Mg", "1a", 0, 0, 0], ["Mg", "2i", 0.3334, 0.3334, 0.9998], ["H", "2i", 0.0649, 0.3403, 0.7808], ["Si", "2i", 0.2464, 0.9888, 0.2952], ["Si", "2i", 0.4206, 0.6781, 0.7048], ["O", "2i", 0.0335, 0.3379, 0.8854], ["O", "2i", 0.1044, 0.8795, 0.6466], ["O", "2i", 0.2987, 0.9958, 0.1188], ["O", "2i", 0.3689, 0.6717, 0.8812], ["O", "2i", 0.3633, 0.1849, 0.3555], ["O", "2i", 0.4282, 0.6532, 0.3535]], "relaxed_in": "r²SCAN+rVV10", "starting_structure": "a measured one from the Crystallography Open Database"}, "values": {"electron_mass_mₑ": 0.5, "electron_masses_by_direction_mₑ": {"at 14° from b": 0.47, "at 15° from the normal to the bc plane": 0.48, "at 3° from the normal to the ab plane": 0.54}, "electron_mass_within_layers_mₑ": 0.48, "electron_density_of_states_mass_mₑ": 0.49, "effective_density_of_conduction_states_at_300_K_per_cm3": 8.7e+18, "conduction_bottom_at": "Γ", "distance_to_the_next_conduction_band_eV": 1.41, "hole_mass_mₑ": 6.9, "hole_masses_by_direction_mₑ": {"at 7° from b": 4.2, "at 11° from the normal to the bc plane": 5.5, "normal to the ab plane": "over 50"}, "hole_mass_within_layers_mₑ": 4.7, "hole_density_of_states_mass_mₑ": 10, "effective_density_of_valence_states_at_300_K_per_cm3": 8e+20, "valence_top_at": "Γ", "distance_to_the_next_valence_band_eV": 0.0}, "ground_state": {"method": "r²SCAN+rVV10", "program": "dft", "energy_above_hull_meV_per_atom": 0, "magnetic_order": "none"}, "notes_on_the_results": {"notes": ["Holes, whose edge lies at Γ: 4.15 mₑ at 7° from b, 5.51 at 11° from the normal to the bc plane and 76 normal to the ab plane, with a harmonic mean of 6.88. Within the layers the mass runs from 4.15 mₑ at 7° from b to 5.51 at 11° from the normal to the bc plane, with a harmonic mean of 4.73. Their density-of-states mass, with all bands and valleys, is 10.0 mₑ. At the edge's own wavevector, the next band lies 0.02 eV lower. Among the states within 0.1 eV of the edge, that vertical distance falls to zero."]}, "run_times": {"this_property": ["r²SCAN+rVV10 single point with band energies, 6 runs (21 atoms, 60 k-points): from 8 s (bands at 1 k-point) to 22 s (bands at 265 k-points) on 16 vCPUs (AMD EPYC), summing to 91 s.", "BoltzTraP2, band interpolation and Boltzmann transport (21 atoms, 8 bands, 659 irreducible k-points): 11 s on 4 vCPUs (AMD EPYC).", "Together these used 25 vCPU-minutes."]}}